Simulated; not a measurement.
{"fragment": "SiF4", "formula": "SiF4", "covered_by": "Cl*, 6 in the cell, or 3.9 a nm²", "face": "TaSi₂(10-12)", "about": "Part of a network of reactions for the thermal atomic layer deposition of TaSi2 on itself. The slab was cut from the crystal at rev-vdW-DF2's lattice (a = 4.800, c = 6.586 Å), and is 7.6 Å thick, with its lowest 52% of atoms held and Si outermost. In rev-vdW-DF2 it had the lowest surface energy of 24 endings of 6 low-index faces that aren't polar, each in its smallest cell, at chemical potentials midway between those of the film's equilibria with its two neighbouring solids. In rev-vdW-DF2's tests of this slab with Cl, CO and an adatom, a finer k-mesh than the energies' moved an energy of adsorption by up to 0.009 eV (0.6%), a wider cell (where the site was the same) by 0.01 eV (0.7%), and more held layers by 0.06 eV (3.8%), where the percentages are of those energies' mean size.", "method": "Plane-wave PAW DFT in our DFT code. rev-vdW-DF2 made the structures and vibrations, from starts that learned potentials proposed, and r²SCAN+rVV10, optB88-vdW and RPBE are single points on those structures. optB88-vdW is close kin to rev-vdW-DF2, so their agreement shows little. RPBE has no dispersion, so it binds large fragments too weakly, to the slab and to each other. A star marks what is adsorbed. Energies are electronic, with no zero-point energy unless they say so. PET-MAD ran with D3 dispersion. The slab is Ta27Si60, with its lowest 45 atoms held, in a cell of 1.53 nm² by 25 Å, with a dipole correction. Its k-mesh is 2×2 shifted for structures and 3×3 shifted for energies, which are extrapolated from a Gaussian smearing of 0.2 eV. Each energy had a search for lower electronic states. rev-vdW-DF2's also tested for a magnet, and the other methods have spin only where it found one. In a bond or a structure the slab's atoms are marked (s) and the layer's (l), and z is from the slab's highest atom under the layer alone. Atoms count as bonded within 1.22 times the sum of their covalent radii plus 0.1 Å, and hollows of different stacking aren't told apart. Wavenumbers are with the slab held still, so by the reduced mass the stretch of a bond to one of its atoms is too low, by up to about half where that atom is much the lighter. The layer is held still too, so the stretch of a heavy atom's bond to one of its light atoms can be several times too low. The layer's copies are spectators, and whatever the equation names is added to them. Every structure has that same count, which stay whole on the slab but are arranged anew, and its energy is taken against the layer alone, as its own search arranged it, which needn't be the lowest way. What is added can squeeze the spectators into the rest of a small cell, which can cost more than on a wide face at this coverage. Only a metal atom that is added, bare or in a complex, may bond to spectators, and not if one of its ligands is their like. Any other bond to one counts as another species, and so as another step. Whether such a layer would form, or last at a process's temperature, isn't tested here.", "the_layer_alone_in_rev-vdW-DF2": {"copies_by_their_bonds": {"Cl to 1 Si and 1 Ta": 5, "Cl to 1 Si": 1}}, "known_errors": ["Against 9 binding energies of H, O and small molecules on Ru, Rh and Ir, derived from measurements, the mean absolute error was 0.33 eV (29% of the mean size) in rev-vdW-DF2, 0.49 (43%) in r²SCAN+rVV10, 0.33 (29%) in optB88-vdW and 0.29 (25%) in RPBE. In rev-vdW-DF2, all of them were too strong. RPBE's error is mostly that of NH₃ and two alkanes, which it binds too weakly or not at all. In rev-vdW-DF2, 7 differences between them of over 0.2 eV (0.61 on average) were 25% off, and 100% had the right sign. So rev-vdW-DF2 missed our pass mark (0.2 eV and 25%, with differences under 50% off and 85% right in sign). Trends between faces are barely tested. No measured case had a halogen, a precursor or a large ligand, or was on Mo or a compound.", "That check is of clean faces. Among spectators only two values were checked, water's binding among O on Ru and CO's barrier to burning among O on Rh (with 0.44 of a layer, against the measured 0.5), and the mean absolute error was 0.18 eV (20% of the mean size) in rev-vdW-DF2, 0.33 (37%) in r²SCAN+rVV10, 0.18 (21%) in optB88-vdW and 0.27 (30%) in RPBE. These are too few for a pass.", "A lower arrangement may exist. A fragment that is no step's reactant has seldom had such a start.", "Of 161 random states and tops on covered faces, a search twice as long from another seed found one lower by over 0.1 eV for 29 (18%), by 1.12 eV at most, and only a higher one for 25. It found one for 1 of the 2 that had none.", "In 14 random cases with no spin in the narrower cells, VASP's r²SCAN+rVV10 gave the saddles' heights over their two ends within 0.008 eV of this program's on average (1.0% of their mean size), and 0.04 eV at worst."], "search": "The learned potential PET-MAD relaxed 56 starts, and then 32 changes to the lowest. The starts brought the free molecule down onto the layer or into a hole in it, or took its poses from the clean face, so a lower form may lie behind a barrier. Another learned potential relaxed the lowest again. DFT relaxed 5 of the proposed structures.", "reaction": "SiF4(g) → SiF4*", "its_energy_eV": {"covered": {"rev-vdW-DF2": -0.27, "r²SCAN+rVV10": -0.32, "optB88-vdW": -0.36, "RPBE": 0.09, "range": "0.45 eV, 173% of their mean size (0.09 eV without RPBE)", "signs": "differ, but only by RPBE's"}, "clean": {"rev-vdW-DF2": -0.22, "r²SCAN+rVV10": -0.27, "optB88-vdW": -0.3, "RPBE": 0.08}}, "rise_from_the_clean_face_eV": {"rev-vdW-DF2": -0.04, "r²SCAN+rVV10": -0.05, "optB88-vdW": -0.06, "RPBE": 0.01, "range": "0.07 eV, of values near zero (0.02 eV without RPBE)", "signs": "too near zero to tell"}, "in_rev-vdW-DF2": {"bonded": "it lies clear of the slab", "bonded_on_the_clean_face": "no bond to the slab", "bonds_to_the_slab_Å": "none, and the nearest contact is 3.53 Å", "own_bonds_Å": {"F1–Si2": 1.58, "Si2–F3": 1.57, "Si2–F4": 1.57, "Si2–F5": 1.57}, "bader_charge_e": -0.05, "bader_charges_e": {"F1": -0.85, "Si2": 3.31, "F3": -0.84, "F4": -0.83, "F5": -0.85}, "work_function_eV": {"the_layer_alone": 4.86, "with_it": 4.84}, "wavenumbers_cm-1": "13 20 28 32 37 41 248 251 357 364 365 752 969 976 981", "to_the_nearest_spectators_Å": ["F1–Cl(l) 3.50", "F5–Cl(l) 3.63", "F5–Cl(l) 4.08"], "structure_Å": "F1 0.00 0.00 2.47; Si2 1.43 0.28 3.08; F3 1.92 1.71 2.62; F4 1.34 0.24 4.65; F5 2.44 -0.83 2.59; Cl(l) -0.31 -3.18 1.02; Cl(l) 3.04 -4.21 1.42; Cl(l) 6.34 -0.69 1.43"}, "run_times": ["a search for a fragment's layers with the learned potential PET-MAD (108 atoms): 3,490 s on 16 vCPUs (AMD EPYC).", "anneals by molecular dynamics, and relaxations with a learned potential, and not DFT (93 atoms): 121 s on one shared H100.", "relaxations with a learned potential, and not DFT, 2 runs (93 to 98 atoms): 1 to 2 s each on one shared H100.", "rev-vdW-DF2 relaxation of a slab in our DFT code, 9 runs (93 to 98 atoms): 119 to 471 s each on 16 vCPUs (AMD EPYC, Intel Xeon).", "rev-vdW-DF2 single point on a slab in our DFT code, with a search for lower electronic states, 3 runs (93 to 98 atoms): 33 to 824 s each on 16 vCPUs (AMD EPYC, Intel Xeon).", "a search for a fragment's poses with the learned potential PET-MAD (92 atoms): 232 s on 16 vCPUs (AMD EPYC).", "a search for a fragment's poses among spectators with the learned potential PET-MAD (98 atoms): 267 s on 16 vCPUs (AMD EPYC).", "r²SCAN+rVV10 single point on a slab in our DFT code, with a search for lower electronic states, 2 runs (93 to 98 atoms): 234 to 275 s each on 16 vCPUs (AMD EPYC).", "optB88-vdW single point on a slab in our DFT code, with a search for lower electronic states, 2 runs (93 to 98 atoms): 88 to 251 s each on 16 vCPUs (AMD EPYC, Intel Xeon).", "RPBE single point on a slab in our DFT code, with a search for lower electronic states, 2 runs (93 to 98 atoms): 81 to 108 s each on 16 vCPUs (AMD EPYC, Intel Xeon).", "rev-vdW-DF2 force constants of an adsorbate by finite differences in our DFT code (98 atoms): 978 s on 16 vCPUs (Intel Xeon)."]}